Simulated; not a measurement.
{"formula": "BaRh2Zn", "space_group": "Pmmn", "property": "electric field gradients and quadrupole couplings", "method": {"name": "r²SCAN", "program": "dft", "known_error": "In our tests on 74 crystals, none a known magnet or with a U, 83 quadrupole couplings lay typically 10% from the measured ones, but small ones can be far off, and in four salts with nearly degenerate d orbitals Fe's Mössbauer splittings were mostly 1.6 to 3 times too large."}, "notes": ["The gradients are for atoms at rest. Vzz is the tensor's principal value of largest size. A coupling is the size of eQVzz/h, for the isotope's tabulated quadrupole moment Q (Stone, IAEA, INDC(NDS)-0833, 2021).", "The gradients are those of the magnetic state, whose order, uneven filling of the orbitals or slight distortion can give a site a gradient or an asymmetry that the structure's symmetry forbids. Where it makes a site's atoms differ, the largest is given. An NQR line leaves out the hyperfine field of that order, which would split it."], "caution": "Some of these results are doubtful; see the notes after them.", "structure": {"origin_choice": 2, "cell": {"a": 4.433, "b": 7.384, "c": 5.8}, "sites": [["Ba", "2a", 0.25, 0.25, 0.0953], ["Rh", "4e", 0.25, 0.0734, 0.5654], ["Zn", "2b", 0.25, 0.75, 0.4157]], "relaxed_in": "r²SCAN", "starting_structure": "a calculated one from the Alexandria database"}, "values": {"sites": {"Ba": {"Vzz_1e21_V_per_m2": -15.1, "asymmetry": 0.31, "isotope": "137Ba", "quadrupole_coupling_size_MHz": 86.3, "highest_NQR_line_MHz": 43.8}, "Rh": {"Vzz_1e21_V_per_m2": 1.69, "asymmetry": 0.35}, "Zn": {"Vzz_1e21_V_per_m2": 8.76, "asymmetry": 0.14, "Vzz_axis": "along c", "isotope": "67Zn", "quadrupole_coupling_size_MHz": 25.9, "highest_NQR_line_MHz": 7.73}}}, "ground_state": {"method": "r²SCAN", "program": "dft", "energy_above_hull_meV_per_atom": 50, "magnetic_order": "ferromagnetic", "kind_of_order_is_decided_in_this_method": false}, "notes_on_the_results": {"notes": ["At Ba and Rh, a coarser mesh of k-points may change the gradient by up to a quarter, or by 0.04 × 10²¹ V/m² where it is small.", "The remaining notes are on the crystal's structure and ground state.", "The crystal lies 50 meV per atom above another structure of this formula, one from Alexandria in space group R-3m.", "The magnetic order is undecided, since the lowest states are too close to rank with confidence. DFT often gives a metal weak moments that the real one lacks, so this one's may not be real."]}, "run_times": {"this_property": ["r²SCAN single point with electric field gradients, 2 runs (8 atoms, spin-polarised): 87 s (960 k-points) and 3.5 min (2,080 k-points) on 16 vCPUs (Intel Xeon)."]}}